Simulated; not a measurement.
{"formula": "NbPt5Zn", "space_group": "P4/mmm", "property": "plasma frequency and Fermi velocity", "method": {"name": "r²SCAN", "program": "The DFT code and BoltzTraP2 26.3.1", "known_error": "In our tests on 28 metals, its plasma frequencies missed the measured ones by 13% in the median and were mostly too high, most of all in the magnets Fe and FeSn, at 1.7 and 2.6 times the measured."}, "notes": ["BoltzTraP2 interpolated the bands from 1092 irreducible k-points. The sums over the Fermi surface are at 300 K, without spin–orbit coupling. The plasma frequency is Drude's, unscreened. All electrons are taken to have one mean free path λ, which isn't calculated. Correlations that make electrons heavier are left out."], "structure": {"cell": {"a": 3.972, "c": 7.069}, "sites": [["Nb", "1a", 0, 0, 0], ["Pt", "1c", 0.5, 0.5, 0], ["Pt", "4i", 0, 0.5, 0.2723], ["Zn", "1d", 0.5, 0.5, 0.5]], "relaxed_in": "r²SCAN", "starting_structure": "a calculated one from the Alexandria database"}, "values": {"plasma_frequency_eV": 3.86, "rms_fermi_velocity_1e5_m_per_s": 5.13, "resistivity_times_mean_free_path_1e-16_ohm_m2": 19.9, "lowest_plasma_frequency_eV": 2.49, "highest_plasma_frequency_eV": 4.38, "resistivity_times_mean_free_path_along_best_axis_1e-16_ohm_m2": 15.4, "resistivity_times_mean_free_path_along_worst_axis_1e-16_ohm_m2": 47.4}, "ground_state": {"method": "r²SCAN", "program": "dft", "energy_above_hull_meV_per_atom": 57, "magnetic_order": "none"}, "notes_on_the_results": {"notes": ["The plasma frequency is 4.38 eV in the ab plane and 2.49 along c, with a root mean square of 3.86. On their own k-mesh, these sums have 0.34 states per eV and atom at the Fermi level.", "The resistivity times λ is 15.4 × 10⁻¹⁶ Ω m² in the ab plane and 47.4 along c, with a harmonic mean of 19.9."]}, "run_times": {"this_property": ["r²SCAN single point with band energies, 2 runs (7 atoms, 384 k-points): 14 s (bands at 75 k-points) and 16 s (bands at 192 k-points) on 4 vCPUs (AMD EPYC).", "r²SCAN single point with band energies, 5 runs (7 atoms, 384 k-points): from 10 s (bands at 440 k-points) to 15 s (bands at 1,092 k-points) on 16 vCPUs (AMD EPYC), summing to 61 s.", "BoltzTraP2, band interpolation and Boltzmann transport, 4 runs (7 atoms, 6 bands): from 5 s (75 irreducible k-points) to 16 s (1,092 irreducible k-points) on 4 vCPUs (AMD EPYC), summing to 36 s.", "Together these used 21 vCPU-minutes."]}}